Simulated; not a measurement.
{"formula": "Sr2NdTaO6", "space_group": "P2_1/c", "property": "point defect", "of": {"defect": "Ti on Ta's site"}, "method": {"name": "HSE06 supercell at one k-point, with the atoms held where r²SCAN left them after a search in PBEsol, and corrected for its size", "program": "VASP 6.6.1, with our DFT code for the band gap and the permittivities, and pydefect 0.10.1 for the correction", "known_error": "Only two deep acceptors' levels were checked, which were 0.06 and 0.13 eV deeper than measured; it binds localised holes less deeply than our study in r²SCAN, by up to 2 eV in the widest gaps."}, "notes": ["Charges from +3 to −2 were calculated, in a supercell of 80 atoms whose images lie 11.7 Å apart. There, at one mean-value k-point, away from Γ, VASP relaxed 17 defect structures with PBEsol, and then, with r²SCAN, the best at each charge that the defect held. A relaxation stops, often at its first step in the second functional, once it is predicted to gain under 4 meV more in the first or 8 meV in the second, and that gain is counted. One that runs out of steps may have up to 50 meV left. The size correction (after Kumagai and Oba) uses a static permittivity of 27 to 36 by axis.", "The remaining notes are on the crystal's structure and ground state.", "Nd is calculated as trivalent, with its 4f electrons held in the core, so their moment and levels are left out. Its PAW file is pslibrary's, regenerated with an added f projector that was set by agreement with VASP.", "The gap in r²SCAN is usually too narrow, but the 4f levels that are left out, above all Pr's and Tb's, can really lie inside a wide gap, and make the real one narrower still.", "The ground state's values with spin–orbit coupling are our DFT code's without it, plus the changes that VASP finds in r²SCAN, since our DFT code can't add it with our PAW files that hold 4f electrons in the core."], "caution": "Some of these results are doubtful; see the notes after them.", "values": {"stable_charges": null, "transition_levels": null}, "structure": {"cell": {"a": 5.871, "b": 6.015, "c": 10.203, "beta": 124.82}, "sites": [["Sr", "4e", 0.2604, 0.0443, 0.7487], ["Nd", "2a", 0, 0, 0], ["Ta", "2d", 0.5, 0, 0.5], ["O", "4e", 0.1772, 0.0352, 0.2722], ["O", "4e", 0.2735, 0.6863, 0.0469], ["O", "4e", 0.3732, 0.2729, 0.555]], "relaxed_in": "r²SCAN", "starting_structure": "a measured one from the Crystallography Open Database"}, "ground_state": {"method": "r²SCAN", "program": "our DFT code", "energy_above_hull_meV_per_atom": 0, "magnetic_order_without_4f_moments": "none"}, "notes_on_the_results": {"notes": ["VASP then ran HSE06 on seven of the defect's structures and on the perfect cell, with the atoms held. Those are the states that were stable in r²SCAN or might become so, with any other spin that lay lowest in PBEsol but that neither of the two could hold, and the hybrid hasn't tested any other charge. The valence-band top is the perfect cell's highest level, moved by r²SCAN's step from its k-point to the true top, and the gap of 5.3 eV is HSE06's by our DFT code. These values leave out spin–orbit coupling, which narrows the ground state's gap by 0.06 eV. The 4f electrons of Nd are held in the core, so any band edge, level or trapping that they would bring is left out.", "Its levels in HSE06 aren't settled, since not every run finished soundly.", "Counting from the valence-band top, the study from r²SCAN's energies, in the same gap, has (+2/+1) at 0.64 eV; (+1/0) at 1.16 eV; (0/−1) at 1.19 eV; (−1/−2) at 5.08 eV. That study's energy at a charge of 0 isn't plain r²SCAN's, whose self-interaction tends to spread a carrier. The trapped hole's energy is taken from its orbital, as calculated in the same structure without that carrier. Not all of that study's levels are settled.", "These further numbers aren't settled. By HSE06's own states, at +2, +1, 0, −1 and −2, (+2/+1) lies 0.21 eV above the valence-band top, the metastable (0/−1) lies 0.92 eV above the valence-band top, (+1/−1) lies 1.28 eV above the valence-band top and (−1/−2) lies 0.40 eV below the conduction-band bottom."]}, "run_times": {"this_property": ["Our DFT code, r²SCAN single point (20 atoms, 36 k-points): 9 s on 4 vCPUs (Intel Xeon 6975P-C).", "Our DFT code, HSE06 single point with band energies (20 atoms, 24 k-points, bands at 4 k-points): 97 s on 16 vCPUs (AMD EPYC).", "Our DFT code, r²SCAN single point with band energies (20 atoms, 64 k-points, bands at 4 k-points): 29 s on 4 vCPUs (AMD EPYC).", "Our DFT code, r²SCAN DFPT Γ-point phonons, permittivity and Born charges with their ground state (20 atoms, 36 k-points, 144-point k-mesh for the field's response in a reduced basis): 9.6 min on 16 vCPUs (AMD EPYC).", "pydefect, finite-size charge corrections, 31 runs: 1 to 3 s each on 4 vCPUs (AMD EPYC), summing to 64 s.", "Its runs, timed or not, include those on the perfect crystal, and the semilocal search for the defect's structures."]}}